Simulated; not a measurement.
{"formula": "CuGa3As2Te2", "space_group": "P-4m2", "property": "electric field gradients and quadrupole couplings", "method": {"name": "r²SCAN+rVV10", "program": "dft", "known_error": "In our tests on 74 crystals, 83 quadrupole couplings of various elements lay typically 10% from the measured ones, and within 25% four times in five, though small ones can be far off."}, "notes": ["The gradients are for atoms at rest. Vzz is the tensor's principal value of largest size. A coupling is the size of eQVzz/h, for the isotope's tabulated quadrupole moment Q (Stone, IAEA, INDC(NDS)-0833, 2021). A site's number counts its element's sites in the structure's order.", "Spin–orbit coupling is left out, which can move the gradients at and beside Te. In our tests it moved some heavy elements' by next to nothing, and Bi's in Bi₂Se₃ by over half.", "The remaining notes are on the crystal's structure and ground state.", "The ground state's two gaps alone don't show whether spin–orbit coupling has inverted the bands.", "r²SCAN+rVV10 puts Cu's and Ag's filled d levels too high, so such a compound's gap is typically 0.6 to 1.1 eV too narrow, and can close.", "With spin–orbit coupling a gap in r²SCAN+rVV10 is usually too narrow, unless the bands are inverted, so it needn't be nearer the real one than the gap without."], "caution": "Some of these results are doubtful; see the notes after them.", "values": {"sites": {"Cu": {"Vzz_1e21_V_per_m2": -1.53, "asymmetry": 0.0, "Vzz_axis": "along c", "isotope": "63Cu", "quadrupole_coupling_size_MHz": 8.13, "highest_NQR_line_MHz": 4.06}, "Ga1": {"Vzz_1e21_V_per_m2": 1.03, "asymmetry": 0.0, "isotope": "69Ga", "quadrupole_coupling_size_MHz": 4.25, "highest_NQR_line_MHz": 2.12}, "Ga2": {"Vzz_1e21_V_per_m2": -1.92, "asymmetry": 0.89, "isotope": "69Ga", "quadrupole_coupling_size_MHz": 7.92, "highest_NQR_line_MHz": 4.46}, "As": {"Vzz_1e21_V_per_m2": -1.41, "asymmetry": 0.51, "isotope": "75As", "quadrupole_coupling_size_MHz": 10.6, "highest_NQR_line_MHz": 5.54}, "Te": {"Vzz_1e21_V_per_m2": -31.7, "asymmetry": 0.42}}}, "structure": {"cell": {"a": 4.098, "c": 11.733}, "sites": [["Cu", "1a", 0, 0, 0], ["Ga", "1d", 0, 0, 0.5], ["Ga", "2f", 0.5, 0.5, 0.2653], ["As", "2g", 0, 0.5, 0.3822], ["Te", "2g", 0, 0.5, 0.8742]], "relaxed_in": "r²SCAN+rVV10", "starting_structure": "a calculated one, made by putting other elements into a structure from the Materials Project or the Crystallography Open Database and relaxing it with the learned potential PET-OMat"}, "ground_state": {"method": "r²SCAN+rVV10", "program": "dft", "energy_above_hull_meV_per_atom": 16, "magnetic_order": "none"}, "notes_on_the_results": {"notes": ["By Löwdin's projections, Cu's d orbitals hold 9.83 electrons, and dxy + dx²−y² − (dxz + dyz)/2 − dz² is −0.01, with z along the axis of Vzz. These counts move charge from anions to cations, so they compare only between sites with like neighbours, and to about 0.03 electron. A positive imbalance makes Vzz more positive, but uneven p orbitals, which aren't counted, often outweigh it.", "Where the asymmetry is near 1, Vzz's sign and axis say little."]}, "run_times": {"this_property": ["r²SCAN+rVV10 single point with electric field gradients (8 atoms, 196 k-points): 17 s on 4 vCPUs (AMD EPYC).", "r²SCAN+rVV10 single point (8 atoms, 196 k-points): 24 s on 4 vCPUs (AMD EPYC).", "Together these used 2.7 vCPU-minutes."]}}